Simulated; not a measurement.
{"formula": "La2Ir3Ga", "space_group": "R-3m", "property": "plasma frequency and Fermi velocity", "method": {"name": "r²SCAN", "program": "The DFT code and BoltzTraP2 26.3.1", "known_error": "In our tests on 28 metals, its plasma frequencies missed the measured ones by 13% in the median and were mostly too high, most of all in the magnets Fe and FeSn, at 1.7 and 2.6 times the measured."}, "notes": ["BoltzTraP2 interpolated the bands from 231 irreducible k-points. The sums over the Fermi surface are at 300 K, without spin–orbit coupling. The plasma frequency is Drude's, unscreened. All electrons are taken to have one mean free path λ, which isn't calculated. Correlations that make electrons heavier are left out."], "values": {"plasma_frequency_eV": 3.63, "rms_fermi_velocity_1e5_m_per_s": 5.07, "resistivity_times_mean_free_path_1e-16_ohm_m2": 20.4, "lowest_plasma_frequency_eV": 3.56, "highest_plasma_frequency_eV": 3.67, "resistivity_times_mean_free_path_along_best_axis_1e-16_ohm_m2": 20.0, "resistivity_times_mean_free_path_along_worst_axis_1e-16_ohm_m2": 21.5}, "structure": {"cell": {"a": 5.704, "c": 12.233}, "sites": [["La", "6c", 0, 0, 0.3715], ["Ir", "9d", 0.5, 0, 0.5], ["Ga", "3a", 0, 0, 0]], "relaxed_in": "r²SCAN", "starting_structure": "a calculated one from the Alexandria database"}, "ground_state": {"method": "r²SCAN", "program": "dft", "energy_above_hull_meV_per_atom": 16, "magnetic_order": "none"}, "notes_on_the_results": {"notes": ["The plasma frequency is 3.67 eV in the ab plane and 3.56 along c, with a root mean square of 3.63. On their own k-mesh, these sums have 0.38 states per eV and atom at the Fermi level.", "The resistivity times λ is 20.0 × 10⁻¹⁶ Ω m² in the ab plane and 21.5 along c, with a harmonic mean of 20.4."]}, "run_times": {"this_property": ["r²SCAN single point with band energies, 2 runs (6 atoms, 500 k-points): 12 s (bands at 77 k-points) and 17 s (bands at 231 k-points) on 4 vCPUs (AMD EPYC).", "r²SCAN single point with band energies (6 atoms, 500 k-points, bands at 320 k-points): 11 s on 16 vCPUs (AMD EPYC).", "BoltzTraP2, band interpolation and Boltzmann transport, 2 runs (6 atoms): 6 s (4 bands, 77 irreducible k-points) and 7 s (5 bands, 231 irreducible k-points) on 4 vCPUs (AMD EPYC).", "Together these used 5.7 vCPU-minutes."]}}